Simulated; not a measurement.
{"formula": "BaCd(SO4)2", "space_group": "C2/m", "property": "orbital make-up of the electronic states", "method": {"name": "r²SCAN, with Löwdin's projections of the states", "program": "our DFT code", "known_error": "In our tests on 61 crystals, our DFT code and VASP agreed within 0.05 eV on a centre and 1 point on a share nine times in ten, but another choice of orbitals often changes a share by 10 to 60% of itself, and typically moves a centre by 0.1 eV, or by 0.3 for an early metal's d and 0.7 for a metal's p."}, "notes": ["Our DFT code projects the states on free atoms' orbitals, made orthogonal by Löwdin's method, and our own script averages over energy, so counts and shares are approximate.", "A shell's centre is the mean energy of the middle 80% of its filled states, over all its element's atoms, and its marks are the means around their 10% and 90% points. Its count includes its share of the bonds, so a formally empty shell has one too.", "What a shell has below the lowest energy that is counted, as in the 2s bands of N, O and F, is left out, so its count can be short.", "In our tests against measurement (in arXiv:1505.05245 and arXiv:2007.11150), r²SCAN put the d states of Zn and Cd 1.6 to 3.2 eV too high.", "Energies are from the valence-band top, and states are counted down to −12 eV, or −17 for Ba 5p and Cd 4d. A shell may have gaps between its marks, so its centre is a mean and needn't be a level. Weight in a distant band can pull a mark far out, and the centre too.", "The shares of the highest filled and the lowest empty state are means over any states that are degenerate with them. Those within 0.3 eV can differ, since a flatter band nearby can outweigh that state.", "The empty d shell of Ba is projected on for the shares, and not for the counts.", "The d shell of Ba is wide enough to take in part of the neighbours' states, so its weight in the filled states can be too high.", "These states are calculated without spin–orbit coupling, which would split Ba 5p.", "The remaining notes are on the crystal's structure and ground state.", "The gap in r²SCAN is typically 20 to 30% too narrow, by our tests."], "caution": "Some of these results are doubtful; see the notes after them.", "structure": {"cell": {"a": 8.336, "b": 5.366, "c": 8.118, "beta": 94.35}, "sites": [["Ba", "2a", 0, 0, 0], ["Cd", "2c", 0, 0, 0.5], ["S", "4i", 0.3812, 0, 0.7235], ["O", "4i", 0.2619, 0, 0.5827], ["O", "4i", 0.3116, 0, 0.8867], ["O", "8j", 0.0155, 0.2739, 0.2836]], "relaxed_in": "r²SCAN", "starting_structure": "a calculated one from the Alexandria database"}, "values": {"filled_shells": {"Ba 5p": {"electrons_per_atom": 6.0, "centre_eV": -10.46, "lower_mark_eV": -10.7, "upper_mark_eV": -8.9}, "Cd 4d": {"electrons_per_atom": 10.0, "centre_eV": -5.77, "lower_mark_eV": -7.1, "upper_mark_eV": -3.9}, "S 3p": {"electrons_per_atom": 1.2, "centre_eV": -5.95, "lower_mark_eV": -7.1, "upper_mark_eV": -3.6}, "O 2p": {"electrons_per_atom": 5.0, "centre_eV": -2.77, "lower_mark_eV": -7.0, "upper_mark_eV": -0.4}}, "shares_within_0.3_eV_of_the_valence_band_top_percent": {"O 2p": 95, "Cd 4d": 3, "Ba 5d": 1, "the rest": 1}, "shares_within_0.3_eV_of_the_conduction_band_bottom_percent": {"O 2p": 7, "Ba 5d": 1, "the rest": 92}, "shares_of_the_highest_filled_state_percent": {"O 2p": 95, "Cd 4d": 4, "the rest": 1}, "shares_of_the_lowest_empty_state_percent": {"O 2p": 5, "the rest": 94}}, "ground_state": {"method": "r²SCAN", "program": "our DFT code", "energy_above_hull_meV_per_atom": 28, "magnetic_order": "none"}, "notes_on_the_results": {"notes": ["The highest energy at which Ba 5p holds most of the states is −10.31 eV, and the next band begins 0.80 eV above that.", "The rest of the states lies in shells that aren't named, such as most elements' outer s, or in no orbital, as between the atoms. At the conduction-band bottom it is so large that the named shells are a poor description. Most metals' empty p shells aren't projected on, so their neighbours' counts and shares take in part of that weight."]}, "run_times": {"this_property": ["Our DFT code, r²SCAN single point with density of states, 2 runs (12 atoms, 108 k-points, 1,008-point k-mesh for the density of states): 30 to 37 s each on 16 vCPUs (Intel Xeon).", "Of these, the runs added for the analysis of the shells (methods run: r²SCAN) used 8.0 vCPU-minutes.", "Of these, the runs added for the analysis of the band edges (methods run: r²SCAN) used 9.9 vCPU-minutes.", "A calculation may also rest on runs that weren't added for it."]}}